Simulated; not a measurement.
{"formula": "WFeB", "space_group": "Pnma", "property": "surface energy and work function", "of": {"face": "(1 0 0)", "termination": "B, with Fe at 0.57 Å beneath it as cut"}, "method": {"name": "r²SCAN on a slab", "program": "dft", "known_error": "In our r²SCAN tests on four faces of Fe and Ni, work functions were 0.25 to 1.0 eV too low, and Fe's mean surface energy matched measurement; other magnets' are untested."}, "notes": ["The slab was started in the crystal's magnetic order, and no other was tried at the face.", "The surface stress is rough: in our test on one face of a metal, it went from 0.8 to 1.9 N/m with the mesh and the thickness.", "The moments are sizes, for each element's outermost atoms, however deep those lie. Each is within a sphere whose radius is about 0.4 of its atom's shortest bond, so a change in that bond at the face changes the value by that alone.", "The cut parts a slightly buckled plane of atoms, and a face that ends in the whole plane can have very different values.", "The cut breaks 27.7 W–B (2.33 to 2.49 Å), 27.7 W–Fe (2.58 to 2.77 Å), 9.2 Fe–B (2.22 Å) and 9.2 W–W (3.10 Å) bonds per nm², for the two new faces together.", "The slab is bare and stoichiometric. A learned potential (PET-OMat) chose its cut and starting positions, from which r²SCAN relaxed it. A reconstruction may have been missed, and no other thickness was tried.", "The values leave out spin–orbit coupling.", "The remaining notes are on the crystal's structure and ground state.", "r²SCAN puts the magnetic metals Cr, Fe and Co too low in energy beside many of their compounds, so one that has been made can seem unstable, most of all where that element is among its competing phases.", "r²SCAN can give a metal moments that are too large, or that the real one lacks, and can choose the wrong order."], "structure": {"cell": {"a": 5.798, "b": 3.145, "c": 6.884}, "sites": [["W", "4c", 0.0321, 0.25, 0.1695], ["Fe", "4c", 0.1398, 0.25, 0.5589], ["B", "4c", 0.2624, 0.25, 0.865]], "relaxed_in": "r²SCAN", "starting_structure": "a calculated one from the Materials Project", "slab": {"atoms": 24, "thickness_A": 11.6, "surface_cell": {"a": 3.15, "b": 6.88, "gamma": 90.0}}}, "values": {"surface_energy_J_per_m2": 3.4, "work_function_eV": 5.03, "tensile_surface_stress_averaged_over_directions_N_per_m": 4.6, "outer_atoms_move_out_from_slab_middle_A": {"B": -0.28}, "moment_within_spheres_of_topmost_atoms_μB": {"Fe": 2.68}, "their_moment_within_spheres_in_the_crystal_μB": {"Fe": 2.0}}, "ground_state": {"method": "r²SCAN", "program": "dft", "energy_above_hull_meV_per_atom": 14, "magnetic_order": "antiferromagnetic"}, "run_times": {"this_property": ["The learned potential PET-OMat, first guess at the structure, which DFT may not use (12 atoms): 11 s on 4 vCPUs (AMD EPYC).", "The learned potential PET-OMat, screening and relaxations of candidate slabs, 3 runs (at most 96 atoms): from 35 s (1 face) to 3.7 min (14 faces) on 16 vCPUs (AMD EPYC), summing to 4.9 min.", "r²SCAN relaxation in a fixed cell, 2 runs (spin-polarised, cell with vacuum): 49 s (24 atoms, 84 k-points, 6 steps) and 4.5 min (60 atoms, 30 k-points, 5 steps) on 16 vCPUs.", "r²SCAN single point, 2 runs (spin-polarised): 6 s (12 atoms, 1,736 k-points) and 8 s (60 atoms, 56 k-points, cell with vacuum) on one H100 GPU.", "r²SCAN single point, 2 runs (spin-polarised): 91 s (12 atoms, 1,800 k-points) and 15 min (24 atoms, 180 k-points, cell with vacuum) on 4 vCPUs (AMD EPYC).", "r²SCAN relaxation in a fixed cell (24 atoms, 72 k-points, spin-polarised, cell with vacuum, 5 steps): 65 s on 16 vCPUs (AMD EPYC).", "r²SCAN single point, 2 runs (spin-polarised): 42 s (12 atoms, 1,728 k-points) and 84 s (24 atoms, 144 k-points, cell with vacuum) on 16 vCPUs (AMD EPYC).", "Together these used 4.7 vCPU-hours and 14 s of an H100.", "These runs were for 3 cuts of its faces together."]}}